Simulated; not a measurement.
{"formula": "ScCo6As4", "space_group": "P-6m2", "property": "orbital make-up of the electronic states", "method": {"name": "r²SCAN, with Löwdin's projections of the states", "program": "our DFT code", "known_error": "In our tests on 61 crystals, our DFT code and VASP agreed within 0.05 eV on a centre and 1 point on a share nine times in ten, but another choice of orbitals often changes a share by 10 to 60% of itself, and typically moves a centre by 0.1 eV, or by 0.3 for an early metal's d and 0.7 for a metal's p."}, "notes": ["Our DFT code projects the states on free atoms' orbitals, made orthogonal by Löwdin's method, and our own script averages over energy, so counts and shares are approximate.", "A shell's centre is the mean energy of the middle 80% of its filled states, over all its element's atoms, and its marks are the means around their 10% and 90% points. Its count includes its share of the bonds, so a formally empty shell has one too.", "Energies are from the Fermi level, and states are counted down to −12 eV, or −17 for Sc 3d, As 4s and As 4p. A shell may have gaps between its marks, so its centre is a mean and needn't be a level. Weight in a distant band can pull a mark far out, and the centre too.", "Densities of states are of both spins, and are converged to about 5%, except beside narrow peaks and in dips. Those at the Fermi level are averaged over about 0.1 eV, so beside a steep edge they take in its tail.", "The rest of the states lies in shells that aren't named, such as most elements' outer s, or in no orbital, as between the atoms. Most metals' empty p shells aren't projected on, so their neighbours' counts and shares take in part of that weight.", "The d shell of Sc is wide enough to take in part of the neighbours' states, so its weight in the filled states and at the Fermi level can be too high.", "The remaining notes are on the crystal's structure and ground state.", "r²SCAN puts the magnetic metals Cr, Fe and Co too low in energy beside many of their compounds, so one that has been made can seem unstable, most of all where that element is among its competing phases.", "A non-collinear magnetic order, of which none was calculated, may be lower.", "r²SCAN can give a metal moments that are too large, or that the real one lacks, and can choose the wrong order."], "caution": "The crystal's structure or ground state is in some doubt; see the notes after the results.", "structure": {"cell": {"a": 6.761, "c": 3.585}, "sites": [["Sc", "1a", 0, 0, 0], ["Co", "3j", 0.5345, 0.4655, 0], ["Co", "3k", 0.2015, 0.7985, 0.5], ["As", "1c", "1/3", "2/3", 0], ["As", "3k", 0.8154, 0.1846, 0.5]], "relaxed_in": "r²SCAN", "starting_structure": "a calculated one, made by putting other elements into a structure from the Materials Project or the Crystallography Open Database and relaxing it with the learned potential PET-OMat"}, "values": {"filled_shells": {"Sc 3d": {"electrons_per_atom": 2.0, "centre_eV": -2.91, "lower_mark_eV": -8.2, "upper_mark_eV": -0.7}, "Co 3d": {"electrons_per_atom": 7.9, "centre_eV": -2.06, "lower_mark_eV": -4.3, "upper_mark_eV": -0.8}, "As 4s": {"electrons_per_atom": 1.6, "centre_eV": -12.61, "lower_mark_eV": -13.9, "upper_mark_eV": -8.3}, "As 4p": {"electrons_per_atom": 3.8, "centre_eV": -5.07, "lower_mark_eV": -7.2, "upper_mark_eV": -2.2}}, "states_at_the_fermi_level_per_eV_per_atom": 0.4, "mean_states_per_eV_per_atom_in_ranges_from_the_fermi_level": {"−1.5 to 0 eV": 1.19, "−0.3 to 0 eV": 0.43, "0 to 0.3 eV": 0.24, "0 to 1.5 eV": 0.64}, "shares_at_the_fermi_level_percent": {"Co 3d": 71, "As 4p": 17, "Sc 3d": 7, "As 4s": 1, "the rest": 4}, "states_at_the_fermi_level_per_eV_per_atom_of_its_element": {"Sc 3d": 0.3, "Co 3d": 0.52, "As 4s": 0.013, "As 4p": 0.18}}, "ground_state": {"method": "r²SCAN", "program": "our DFT code", "energy_above_hull_meV_per_atom": 58, "magnetic_order": "antiferromagnetic"}, "notes_on_the_results": {"notes": ["Within 1.5 eV of the Fermi level the density of states, per eV and atom and averaged over about 0.1 eV, is highest (2.01) at the lower end of that range. Within 1.5 eV of the Fermi level it is lowest (0.22) at +0.20 eV.", "The remaining notes are on the crystal's structure and ground state.", "In its magnetic order, a distortion shifts atoms by up to 0.02 Å, which is averaged out in the structure that is given."]}, "run_times": {"this_property": ["Our DFT code, r²SCAN single point with density of states (22 atoms, 180 k-points, 1,080-point k-mesh for the density of states, spin-polarised): 4.8 min on 16 vCPUs (AMD EPYC)."]}}